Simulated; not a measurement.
{"formula": "CaMgGeO4", "space_group": "Pnma", "property": "dielectric response", "method": {"name": "r²SCAN perturbation theory, at 0 K", "program": "dft", "known_error": "In our tests against measurements, in r²SCAN, electronic permittivities of main-group and closed-shell compounds were typically 4% too high (65 crystals), and static ones under 20 were 4% off (85, mostly measured at room temperature)."}, "notes": ["The indices and the reflectance, at normal incidence, hold well below the gap and above the vibrations, and the polarisability is by Clausius and Mossotti's relation. A single permittivity is a mean over directions, and the single index and the reflectance follow from the mean electronic permittivity. The principal indices are listed lowest first, and the birefringence is their spread.", "Tensors have x along a and y in the plane of a and b, and a Born tensor is that of the atom at its site's listed position, with a row for each direction of the field. An element's sites are numbered in the structure's order.", "The listed frequencies are harmonic, at Γ and transverse, with each degenerate set given once. Stability away from Γ wasn't calculated.", "The remaining notes are on the crystal's structure and ground state.", "The gap in r²SCAN is typically 20 to 30% too narrow, by our tests."], "structure": {"cell": {"a": 11.241, "b": 6.379, "c": 4.993}, "sites": [["Ca", "4c", 0.2255, 0.25, 0.488], ["Mg", "4a", 0, 0, 0], ["Ge", "4c", 0.42, 0.25, 0.9214], ["O", "4c", 0.0577, 0.25, 0.7559], ["O", "4c", 0.4209, 0.25, 0.2693], ["O", "8d", 0.1474, 0.5319, 0.2645]], "relaxed_in": "r²SCAN", "starting_structure": "a calculated one from the Materials Project"}, "values": {"static_permittivity": 7.47, "electronic_permittivity": 2.97, "ionic_permittivity": 4.5, "refractive_index": 1.72, "principal_refractive_indices": [1.709, 1.716, 1.749], "birefringence": 0.04, "reflectance_below_the_gap": 0.071, "electronic_polarisability_Å3_per_formula_unit": 8.48, "static_permittivity_tensor": [[7.63, 0, 0], [0, 7.51, 0], [0, 0, 7.27]], "electronic_permittivity_tensor": [[2.92, 0, 0], [0, 2.94, 0], [0, 0, 3.06]], "born_charges_e": [{"site": "Ca", "mean": 2.39, "tensor": [[2.74, 0, 0.11], [0, 2.34, 0], [0.01, 0, 2.1]]}, {"site": "Mg", "mean": 2.03, "tensor": [[1.65, -0.35, 0.13], [-0.3, 2.08, -0.18], [-0.03, 0.07, 2.35]]}, {"site": "Ge", "mean": 2.87, "tensor": [[2.62, 0, 0.03], [0, 2.94, 0], [0.03, 0, 3.05]]}, {"site": "O1", "mean": -1.81, "tensor": [[-2.11, 0, -0.09], [0, -1.58, 0], [0.03, 0, -1.74]]}, {"site": "O2", "mean": -1.79, "tensor": [[-1.44, 0, 0.03], [0, -1.54, 0], [0.02, 0, -2.4]]}, {"site": "O3", "mean": -1.84, "tensor": [[-1.73, 0.25, 0.11], [0.27, -2.12, -0.01], [0.08, 0.06, -1.68]]}], "infrared_active_frequencies_cm-1": [102, 144, 187, 195, 199, 200, 225, 236, 244, 247, 283, 287, 317, 329, 350, 357, 359, 365, 373, 395, 397, 416, 425, 436, 448, 453, 469, 474, 694, 697, 741, 751, 766, 772, 774], "permittivity_that_each_adds": [0.02, 0.02, 0.03, 0.06, 0.27, 0.04, 0.1, 0.0, 0.01, 0.08, 0.75, 0.06, 0.28, 0.02, 0.12, 0.18, 0.13, 0.51, 0.25, 0.32, 0.23, 0.03, 0.09, 0.21, 0.01, 0.2, 0.02, 0.01, 0.14, 0.19, 0.0, 0.01, 0.06, 0.06, 0.0], "other_optical_frequencies_cm-1": [76, 122, 123, 132, 142, 160, 179, 187, 205, 212, 218, 232, 239, 240, 248, 253, 257, 282, 287, 289, 293, 293, 308, 358, 367, 368, 375, 375, 382, 384, 425, 428, 473, 478, 480, 489, 500, 660, 663, 696, 704, 704, 750, 755, 769, 778], "highest_polar_longitudinal_frequency_cm-1": 833}, "ground_state": {"method": "r²SCAN", "program": "dft", "energy_above_hull_meV_per_atom": 0, "magnetic_order": "none"}, "notes_on_the_results": {"notes": ["Of the 4.50 that the ions add to the mean permittivity, 0.75 comes from the vibration at 283 cm⁻¹ (kinetic energy 56% Ca and 37% O) and 0.51 from that at 365 cm⁻¹ (81% O and 10% Mg). The lowest vibration that adds 0.1 or more is at 199 cm⁻¹ (41% Ca, 22% Ge, 19% Mg and 17% O), and adds 0.27. The polar vibrations' mean frequency, weighted by what each adds and taken over inverse squares, is 324 cm⁻¹. That leaves out those under 195 cm⁻¹, which together add only 0.07.", "The lowest optical vibration's kinetic energy is 46% Ge, 32% O and 16% Mg, and the highest one's 84% O and 15% Ge.", "The structure's symmetry forbids piezoelectricity."]}, "run_times": {"this_property": ["r²SCAN DFPT Γ-point phonons, permittivity and Born charges with their ground state (28 atoms, 24 k-points, further k-points of its own for the field's response): 99 s on 16 vCPUs (AMD EPYC)."]}}